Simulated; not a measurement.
{"formula": "Sr2NiPt4Sn3", "space_group": "P-4m2", "property": "electric field gradients and quadrupole couplings", "method": {"name": "r²SCAN", "program": "dft", "known_error": "These runs use the DFT code's usual PAW data, as the ground state did."}, "notes": ["The gradients are for atoms at rest. Vzz is the tensor's principal value of largest size. A coupling is the size of eQVzz/h, for the isotope's tabulated quadrupole moment Q (Stone, IAEA, INDC(NDS)-0833, 2021). A site's number counts its element's sites in the structure's order.", "Spin–orbit coupling is left out, which can move the gradients at and beside Pt and Sn. In our tests it moved some heavy elements' by next to nothing, and Bi's in Bi₂Se₃ by over half.", "The remaining notes are on the crystal's structure and ground state.", "r²SCAN can give a metal moments that are too large, or that the real one lacks, and can choose the wrong order."], "caution": "Some of these results are doubtful; see the notes after them.", "values": {"sites": {"Sr": {"Vzz_1e21_V_per_m2": 0.97, "asymmetry": 0.38, "isotope": "87Sr", "quadrupole_coupling_size_MHz": 7.12, "highest_NQR_line_MHz": 1.17}, "Ni": {"Vzz_1e21_V_per_m2": null}, "Pt1": {"Vzz_1e21_V_per_m2": 4.39, "asymmetry": 0.08, "Vzz_axis": "along c"}, "Pt2": {"Vzz_1e21_V_per_m2": 4.77, "asymmetry": 0.0, "Vzz_axis": "along c"}, "Pt3": {"Vzz_1e21_V_per_m2": 11.4, "asymmetry": 0.03, "Vzz_axis": "at right angles to c"}, "Sn1": {"Vzz_1e21_V_per_m2": -6.51, "asymmetry": 0.26}, "Sn2": {"Vzz_1e21_V_per_m2": -4.82, "asymmetry": 0.24}}}, "structure": {"cell": {"a": 4.528, "c": 10.728}, "sites": [["Sr", "2g", 0, 0.5, 0.2435], ["Ni", "1a", 0, 0, 0], ["Pt", "1c", 0.5, 0.5, 0.5], ["Pt", "1d", 0, 0, 0.5], ["Pt", "2g", 0, 0.5, 0.8761], ["Sn", "1b", 0.5, 0.5, 0], ["Sn", "2g", 0, 0.5, 0.6307]], "relaxed_in": "r²SCAN", "starting_structure": "a calculated one from the Alexandria database"}, "ground_state": {"method": "r²SCAN", "program": "dft", "energy_above_hull_meV_per_atom": 89, "magnetic_order": "antiferromagnetic"}, "notes_on_the_results": {"notes": ["In 10²¹ V/m², Vzz comes out as −0.76 (asymmetry 0.28) at Ni. That isn't given as a value, since it changes much with the k-points.", "At Pt1, a coarser mesh of k-points changes the gradient by 23%.", "At Pt2, a coarser mesh of k-points changes the gradient by 7%.", "By Löwdin's projections in the DFT code, Pt1's d orbitals hold 9.11 electrons, and dxy + dx²−y² − (dxz + dyz)/2 − dz² is −0.03, with z along the axis of Vzz; Pt2's d orbitals hold 9.12 electrons, and dxy + dx²−y² − (dxz + dyz)/2 − dz² is −0.02, with z along the axis of Vzz; Pt3's d orbitals hold 9.14 electrons, and dxy + dx²−y² − (dxz + dyz)/2 − dz² is −0.10, with z along the axis of Vzz. These counts move charge from anions to cations, so they compare only between sites with like neighbours, and to about 0.03 electron. A positive imbalance makes Vzz more positive, but uneven p orbitals, which aren't counted, often outweigh it.", "The gradient at Pt1, Pt2 and Pt3 is what is left of large parts that cancel.", "At Sr, Sn1 and Sn2, a coarser mesh of k-points may change the gradient by up to a quarter, or by 0.04 × 10²¹ V/m² where it is small.", "We haven't compared a gradient at Pt1, Pt2 and Pt3 with measurement, so the known error doesn't cover it.", "The gradients are those of the magnetic state, whose order, uneven filling of the orbitals or slight distortion can give a site a gradient or an asymmetry that the structure's symmetry forbids. Where it makes a site's atoms differ, the largest is given. Vzz runs from +6.2 to +11.4 at Pt3, from +0.75 to +0.97 at Sr and from −4.82 to −3.64 at Sn2. An NQR line leaves out the hyperfine field of that order, which would split it.", "The remaining notes are on the crystal's structure and ground state.", "In its magnetic order, a distortion strains the crystal by up to 0.4% and shifts atoms by up to 0.05 Å, which is averaged out in the structure that is given."]}, "run_times": {"this_property": ["r²SCAN single point with electric field gradients (20 atoms, 400 k-points, spin-polarised): 7.5 min on 16 vCPUs (Intel Xeon).", "r²SCAN single point with electric field gradients on a coarser k-mesh as a check, 3 runs (20 atoms, 216 k-points, spin-polarised): 2.0 to 4.5 min each on 16 vCPUs (Intel Xeon), summing to 11 min.", "r²SCAN search for the lowest filling of the orbitals with electric field gradients on a coarser k-mesh as a check (20 atoms, 216 k-points, spin-polarised): 7.6 min on 16 vCPUs (Intel Xeon).", "r²SCAN single point (20 atoms, 256 k-points, spin-polarised): 3.2 min on 16 vCPUs (Intel Xeon).", "Together these used 7.7 vCPU-hours."]}}